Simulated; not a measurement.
{"formula": "InAlSb2", "space_group": "P-4m2", "property": "point defect", "of": {"defect": "Dy on In's site"}, "method": {"name": "HSE06 supercell at one k-point, with the atoms held where r²SCAN+rVV10 left them after a search in PBEsol, and corrected for its size, with the 4f electrons of Dy held in the core, as many as Dy³⁺ has", "program": "VASP 6.6.1, with our DFT code for the band gap and the permittivities, and pydefect 0.10.1 for the correction", "known_error": "This sort of defect wasn't checked systematically, but donors' levels deeper than 0.1 eV were 0.3 eV from measured ones on average, and anion vacancies' 0.5 eV; any level at which the 4f shell of Dy gains or loses an electron is missing, and so is any charge that needs one."}, "notes": ["Charges from +2 to −2 were calculated, in a supercell of 48 atoms whose images lie 11.8 Å apart. There, at one mean-value k-point, away from Γ, VASP relaxed 16 defect structures with PBEsol, and then, with r²SCAN+rVV10, the best at each charge that the defect held. A relaxation stops, often at its first step in the second functional, once it is predicted to gain under 4 meV more in the first or 8 meV in the second, and that gain is counted. One that runs out of steps may have up to 50 meV left. The size correction (after Kumagai and Oba) uses a static permittivity of 13.5 to 13.8 by axis.", "The 4f electrons of Dy are held in the core, so any band edge, level or trapping that they would bring is left out.", "An electron that might trap itself beside it wasn't sought. Only the nearest neighbours are listed, so longer bonds may be left out.", "The remaining notes are on the crystal's structure and ground state.", "Without spin–orbit coupling, a narrow gap in r²SCAN+rVV10 of a compound of Sb, Te, Hg or Tl can be too wide as well as too narrow.", "With spin–orbit coupling a gap in r²SCAN+rVV10 is usually too narrow, so it needn't be nearer the real one than the gap without."], "structure": {"cell": {"a": 4.476, "c": 6.34}, "sites": [["In", "1a", 0, 0, 0], ["Al", "1c", 0.5, 0.5, 0.5], ["Sb", "2g", 0, 0.5, 0.2669]], "relaxed_in": "r²SCAN+rVV10", "starting_structure": "a calculated one from the Materials Project"}, "values": {"host_band_gap_eV": 1.26, "stable_charges": [0], "transition_levels": []}, "ground_state": {"method": "r²SCAN+rVV10", "program": "our DFT code", "energy_above_hull_meV_per_atom": 8, "magnetic_order": "none"}, "notes_on_the_results": {"notes": ["VASP then ran HSE06 on two of the defect's structures and on the perfect cell, with the atoms held. Those are the states that were stable in r²SCAN or might become so, and the hybrid hasn't tested any other charge. The valence-band top is the perfect cell's highest level, moved by r²SCAN's step from its k-point to the true top, and the gap of 1.3 eV is HSE06's by our DFT code. These values leave out spin–orbit coupling, which narrows the ground state's gap by 0.22 eV.", "The defect is neutral at every Fermi level, with no level found in the gap. No positive state was found to be stable in the gap. No negative state was found to be stable in the gap (though the crossing (0/−1) lies only 0.44 eV inside the conduction band).", "Counting from the valence-band top, the study from r²SCAN+rVV10's energies, in the same gap, has no level in the gap.", "At a charge of 0, it has 4 Sb at 2.92 Å, where In had 4 Sb at 2.81 Å.", "The remaining notes are on the crystal's structure and ground state.", "The crystal lies 8 meV per atom above another structure of this formula, one from Alexandria in space group I-42d."]}, "run_times": {"this_property": ["Our DFT code, r²SCAN single point, 2 runs (4 atoms): 3 s (294 k-points) and 6 s (72 k-points) on 4 vCPUs.", "Our DFT code, r²SCAN single point with band energies, 3 runs (4 atoms): from 4 s (245 k-points, bands at 4 k-points) to 13 s (72 k-points, bands at 66 k-points) on 4 vCPUs (Intel Xeon), summing to 27 s.", "Our DFT code, HSE06 single point with band energies (4 atoms, 108 k-points, bands at 2 k-points): 17 s on 16 vCPUs (AMD EPYC).", "Our DFT code, r²SCAN DFPT Γ-point phonons, permittivity and Born charges with their ground state (4 atoms, 245 k-points, further k-points of its own for the field's response): 78 s on 4 vCPUs (Intel Xeon Platinum 8488C).", "pydefect, finite-size charge corrections, 17 runs: 2 s each on 4 vCPUs (AMD EPYC), summing to 34 s.", "Its runs, timed or not, include those on the perfect crystal, and the semilocal search for the defect's structures."]}}